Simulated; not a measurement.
{"formula": "KIn2WF8", "space_group": "C2/m", "property": "band gap", "method": {"name": "HSE06, without phonons or spin–orbit coupling", "program": "dft", "known_error": "In our one test on a magnet of a 4d or 5d metal HSE06's gap was about 2 eV wider than the measured one, and in 44 magnetic insulators of 3d metals it missed by 0.7 eV on average."}, "notes": ["Whether the gap is direct is judged in the zone of the magnetic cell, which is twice as large as the crystal's primitive cell and folds its bands.", "Spin–orbit coupling, which is left out, may change this gap.", "An atomic sphere holds only a third to three quarters of a 4d or 5d ion's spin.", "The remaining notes are on the crystal's structure and ground state.", "The gap in r²SCAN+U may be too narrow, but a U on Mo or W can also open a gap in a crystal that is really a metal.", "The magnetic orders were compared without spin–orbit coupling, which is strong on W, and can change which is lowest.", "r²SCAN+U can choose the wrong magnetic order, or give one to a crystal that really has none."], "caution": "The crystal's structure or ground state is in some doubt; see the notes after the results.", "structure": {"cell": {"a": 7.874, "b": 7.783, "c": 6.857, "beta": 97.63}, "sites": [["K", "2a", 0, 0, 0], ["In", "4i", 0.4874, 0, 0.7317], ["W", "2c", 0, 0, 0.5], ["F", "4g", 0, 0.3397, 0], ["F", "4i", 0.2034, 0, 0.721], ["F", "8j", 0.1065, 0.1747, 0.3531]], "relaxed_in": "r²SCAN+U (U = 3 eV on W)", "starting_structure": "a calculated one from the Alexandria database"}, "values": {"band_gap_eV": 1.0, "gap_type": "indirect", "least_direct_gap_eV": 1.09, "band_gap_with_spin_orbit_eV": null, "sizes_of_the_largest_moments_within_atomic_spheres_μB": {"W": 0.91}}, "ground_state": {"method": "r²SCAN+U", "program": "dft", "energy_above_hull_meV_per_atom": 175, "band_gap_eV": 0.6, "band_gap_with_spin_orbit_eV": 0.61, "magnetic_order": "antiferromagnetic", "kind_of_order_is_decided_in_this_method": false}, "notes_on_the_results": {"notes": ["HSE06 with spin–orbit coupling isn't set up here for magnets. The change that the coupling makes in r²SCAN+U would leave a gap of 1.01 eV, but what it does to this partly filled shell there needn't hold in HSE06.", "The remaining notes are on the crystal's structure and ground state.", "The crystal's relaxation began in space group P-1 with 12 atoms in the primitive cell, and ended within 0.03 Å of the higher symmetry of space group C2/m.", "Started from a learned potential's guess instead, DFT relaxes the crystal into another form, with space group P-1 and 20.39 Å³ per atom, which is 5 meV per atom lower, and which the energy above the hull doesn't count.", "The lowest calculated mixture of competing phases rests on the fitted energy of W, with which that metal's compounds are usually off by 0.1 eV for each of its atoms, and seldom by over 0.3. Alloys and other metal-rich compounds of W are left out in r²SCAN+U, and one of them might lower the mixture."]}, "run_times": {"this_property": ["HSE06 single point with band energies, 2 runs (24 atoms, 3×3×3 k-mesh, bands at 12 k-points, spin-polarised): 85 s to 3.3 min each on 16 vCPUs.", "PBEsol+U single point, 2 runs (24 atoms, 8 k-points, spin-polarised): 19 to 21 s each on 4 vCPUs (Intel Xeon).", "PBEsol+U search for the lowest filling of the orbitals (24 atoms, 8 k-points, spin-polarised, light settings): 2.1 min on 4 vCPUs (Intel Xeon).", "Together these used 87 vCPU-minutes."]}}